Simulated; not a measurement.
{"formula": "Eu3Ag2In9", "space_group": "Immm", "property": "altermagnetism and spin splitting", "method": {"name": "r²SCAN", "program": "dft", "known_error": "Its classing of a given order agreed with a second analysis for all 137 antiferromagnets in our tests, so it is as sure as the calculated order and structure."}, "notes": ["These values belong to the calculated collinear order, which may well not be the real one, and another order would have others.", "The remaining notes are on the crystal's structure and ground state.", "r²SCAN puts Eu's filled 4f levels too high, which narrows the gap of a compound of divalent Eu or closes it, and its volume can be 5% too small.", "r²SCAN can choose the wrong magnetic order in a metal."], "caution": "The crystal's structure or ground state is in some doubt; see the notes after the results.", "structure": {"cell": {"a": 4.789, "b": 10.713, "c": 13.919}, "sites": [["Eu", "2a", 0, 0, 0], ["Eu", "4i", 0, 0, 0.3018], ["Ag", "4h", 0, 0.1807, 0.5], ["In", "2d", 0.5, 0, 0.5], ["In", "8l", 0, 0.2845, 0.1416], ["In", "8l", 0, 0.3667, 0.3492]], "relaxed_in": "r²SCAN", "starting_structure": "a calculated one from the Open Quantum Materials Database"}, "values": {"is_altermagnet": false, "largest_spin_moment_within_a_sphere_μB": 6.94}, "ground_state": {"method": "r²SCAN", "program": "dft", "energy_above_hull_meV_per_atom": 0, "magnetic_order": "antiferromagnetic", "kind_of_order_is_decided_in_this_method": false}, "notes_on_the_results": {"notes": ["In the calculated order, spins are parallel out to 4.79 Å, and opposed in all of the Eu2–Eu2 pairs at 5.52 Å and in half at 6.04 Å. An element's sites are numbered as they come in the structure. The real crystal's pattern can be another.", "It isn't an altermagnet, since a translation takes one spin's atoms to the other's, which makes the two spins' bands the same at every k-point. None of the orders that were searched is one.", "The remaining notes are on the crystal's structure and ground state.", "The magnetic order is undecided, since the lowest states are too close to rank with confidence."]}}